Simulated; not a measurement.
{"material": "amorphous Ge₁₃S₄₉Se₂₇Te₁₁", "family": "selector and phase-change alloys", "design": {"base": "S", "second": "Ge", "second_percent": 13, "third": "Se", "third_percent": 27, "fourth": "Te", "fourth_percent": 11}, "nominal_atomic_percent": {"Ge": 13.0, "S": 49.0, "Se": 27.0, "Te": 11.0}, "method": "One cell of this glass, which learned potentials quenched from the melt and DFT then relaxed. One cell's values scatter about the glass's. The melts were cooled under a load, which was chosen to bring six trial glasses near their measured densities. So fast a quench leaves more disorder than a real glass has, and the composition may really crystallise or unmix. VASP then calculated the cells in r²SCAN+rVV10 at one k-point, without spin. A cell counts as relaxed if no force is over 0.15 eV/Å. A learned potential proposes how the ions follow a strain or a field, and directions in which it slides are pinned. That can leave one cell's modulus a fifth too high. The moduli are Voigt's averages, an upper bound. Neighbours are counted within 0.4 Å of the sum of their covalent radii but not across four-membered rings, and their means are over the atoms. The mean bond length averages each kind of bond's median. The formation energy is from the elements' crystals and molecules, whose runs had their own cutoff and k-meshes, with no correction. The electrons' responses are plain r²SCAN's. The spectrum is of independent electrons on a finer mesh, with the empty bands raised by HSE06's shift. Tauc's line is fitted where α is 100,000 to 400,000 per cm. The index is at 1550 nm, from that spectrum alone. The index leaves out the defects' absorption, below the Tauc gap or under 0.25 eV in r²SCAN. A nearly gapless cell's index can be a fifth from the others'.", "check_against_measurements": {"summary": "Against measurements on chalcogenide films and glasses, this method's mean error, and its root-mean-square error in a change, were: density 3% low and 4% (32 cases, and 1 with no value); Young's modulus 14% low and 20% (32 cases); index 7% high and 11% (18 cases); dielectric constant κ 4% high and 24% (8 cases, and 2 with no value); Tauc gap 22% low and 29% (27 cases). Over amorphous materials of all sorts, they were 1% high and 2% for 50 bond lengths, and 1% high and 13% for 53 coordination numbers. Between like materials the Tauc gap did no better than predicting no change. There were too few cases to judge dielectric constant κ. No formation energy or thermal conductivity was compared.", "properties": {"density": {"bar": "met", "least_change_taken_as_resolved": "10%"}, "Young's modulus": {"bar": "missed, with an error in a change of 20%, against a bar of 13% and 44% for predicting no change", "least_change_taken_as_resolved": "22%"}, "refractive index": {"bar": "missed, with an error in a change of 11%, against a bar of 3.5% and 22% for predicting no change", "least_change_taken_as_resolved": "13%"}, "mean bond length": {"bar": "missed, with an error in a change of 2.7% among films, against a bar of 2% and 22% for predicting no change", "least_change_taken_as_resolved": "4%"}, "mean coordination number": {"bar": "missed, with an error in a change of 13% (15% among films), against a bar of 10% and 69% for predicting no change", "least_change_taken_as_resolved": "17%"}}, "failed": {"Tauc gap, between like materials": "an error in a change of 29%, against a bar of 9% and 24% for predicting no change"}}, "atoms_in_the_cell": {"Ge": 13, "S": 49, "Se": 27, "Te": 11}, "density_g_per_cm3": 3.277, "youngs_modulus_gpa": 9.943, "mean_coordination": 2.28, "mean_bond_length_angstrom": 2.286, "formation_energy_ev_per_atom": -0.032, "static_dielectric_constant": 7.181, "refractive_index": 2.343, "tauc_gap_ev": 1.682, "bulk_modulus_gpa": 8.596, "shear_modulus_gpa": 3.803, "electronic_dielectric_constant": 5.451, "hse06_gap_between_levels_at_gamma_ev": 1.909, "failures": [], "structure_from_the_learned_potential": {"cubic_cell_side_angstrom": 14.319, "positions_angstrom": {"Ge": [[13.869, 9.88, 2.539], [1.64, 3.75, 11.859], [13.685, 4.92, 13.11], [3.771, 12.031, 12.82], [6.568, 9.631, 12.879], [10.882, 9.583, 6.947], [11.22, 12.528, 6.656], [10.768, 4.14, 3.327], [2.925, 13.813, 1.453], [14.083, 8.564, 13.839], [13.144, 1.689, 11.861], [6.467, 13.871, 1.85], [13.366, 7.887, 5.157]], "S": [[12.332, 8.428, 3.274], [0.098, 5.144, 11.013], [8.526, 10.461, 13.74], [11.805, 11.1, 8.342], [10.885, 2.473, 6.632], [7.715, 8.996, 3.748], [8.816, 8.935, 7.372], [12.427, 10.148, 13.801], [12.244, 3.216, 13.188], [5.436, 14.272, 7.16], [6.025, 8.13, 9.873], [9.828, 13.38, 1.08], [8.144, 5.19, 1.542], [12.101, 7.698, 6.948], [1.278, 13.869, 3.01], [12.706, 4.179, 2.221], [9.372, 12.167, 2.631], [7.418, 2.512, 5.586], [9.732, 2.27, 0.776], [10.941, 10.883, 5.15], [1.28, 8.543, 12.242], [9.351, 2.461, 2.724], [1.073, 8.836, 1.308], [1.903, 3.013, 5.789], [10.38, 5.72, 9.024], [6.489, 9.998, 10.661], [11.819, 1.569, 10.055], [12.652, 14.154, 9.389], [0.744, 9.246, 5.669], [1.88, 5.321, 8.064], [6.178, 4.12, 8.733], [5.756, 5.335, 5.894], [2.756, 3.53, 7.575], [2.764, 10.97, 7.371], [8.289, 12.394, 8.382], [3.718, 4.111, 11.149], [5.285, 13.645, 13.242], [12.685, 1.513, 6.69], [9.756, 6.027, 2.513], [7.036, 4.262, 4.656], [3.47, 0.095, 7.704], [6.839, 5.763, 7.549], [12.588, 14.114, 12.952], [4.613, 12.729, 2.404], [9.347, 13.671, 7.206], [0.048, 5.884, 5.051], [4.093, 7.654, 10.281], [1.036, 1.629, 11.451], [4.813, 10.666, 7.425]], "Se": [[4.643, 10.182, 14.076], [5.835, 1.874, 1.747], [5.439, 0.948, 10.18], [0.608, 11.023, 4.299], [3.475, 11.646, 10.542], [12.56, 14.063, 5.385], [13.847, 2.676, 3.331], [7.904, 13.362, 14.249], [4.027, 6.176, 11.991], [8.914, 4.271, 14.073], [1.821, 12.725, 13.967], [5.557, 11.148, 5.444], [7.846, 13.479, 3.756], [1.394, 4.323, 14.162], [12.569, 6.735, 14.087], [9.596, 3.951, 10.06], [7.76, 1.147, 10.474], [3.552, 1.799, 1.085], [4.612, 1.225, 12.354], [3.064, 6.917, 7.154], [5.542, 9.161, 4.155], [12.867, 11.522, 1.182], [6.976, 7.326, 13.327], [2.427, 12.961, 6.439], [11.543, 6.887, 10.484], [10.221, 8.683, 11.167], [11.116, 4.464, 5.671]], "Te": [[0.87, 11.991, 10.57], [5.576, 1.012, 4.955], [3.128, 4.103, 3.988], [13.879, 0.633, 1.688], [12.2, 12.502, 11.166], [8.788, 7.57, 5.341], [7.241, 4.612, 10.79], [8.586, 13.088, 10.707], [0.146, 9.344, 10.267], [2.285, 6.69, 4.617], [9.39, 8.167, 13.583]]}}, "structure_relaxed_by_dft": {"cubic_cell_side_angstrom": 14.528, "positions_angstrom": {"Ge": [[14.201, 10.404, 2.425], [1.797, 3.85, 11.825], [14.202, 5.13, 13.326], [4.021, 12.449, 13.149], [6.617, 9.843, 12.411], [11.018, 9.527, 7.034], [11.318, 12.468, 6.966], [11.075, 4.01, 3.638], [3.68, 14.218, 1.791], [14.523, 8.655, 14.187], [13.623, 1.79, 12.493], [7.198, 14.189, 2.08], [13.598, 8.283, 4.822]], "S": [[12.493, 9.129, 3.097], [0.109, 5.157, 11.119], [8.524, 10.884, 12.534], [11.946, 10.955, 8.518], [10.73, 2.146, 6.803], [7.257, 9.686, 4.413], [9.036, 8.719, 7.703], [12.79, 10.087, 14.018], [12.843, 3.431, 13.759], [5.389, 14.32, 7.236], [5.72, 8.289, 9.389], [10.444, 14.048, 1.294], [9.002, 5.811, 1.772], [12.252, 7.726, 6.524], [2.499, 0.109, 3.642], [13.078, 3.495, 2.795], [10.248, 12.803, 2.855], [7.514, 2.497, 5.652], [9.999, 2.652, 0.845], [10.79, 10.991, 5.372], [1.483, 8.466, 12.536], [9.443, 2.708, 2.771], [1.23, 9.1, 1.469], [0.832, 2.479, 5.626], [10.876, 5.712, 9.198], [5.835, 10.125, 10.279], [12.088, 1.656, 10.847], [12.156, 14.218, 10.265], [0.905, 9.49, 5.325], [1.009, 5.078, 7.597], [6.49, 4.024, 8.86], [5.554, 5.108, 5.988], [1.76, 3.203, 7.32], [1.923, 11.84, 7.747], [8.372, 12.269, 8.444], [3.72, 4.054, 10.699], [5.839, 13.782, 13.274], [12.478, 1.246, 7.333], [10.71, 6.128, 2.873], [6.97, 4.236, 4.761], [3.643, 0.428, 8.164], [6.589, 5.74, 7.606], [13.249, 14.526, 13.754], [5.392, 12.873, 2.238], [9.475, 13.674, 7.508], [14.209, 6.167, 4.29], [3.868, 7.531, 9.854], [1.227, 1.684, 11.785], [3.823, 11.208, 7.595]], "Se": [[4.845, 10.364, 13.916], [6.423, 1.971, 2.143], [6.064, 0.919, 10.174], [0.527, 11.461, 4.36], [3.124, 12.674, 10.97], [12.876, 14.015, 6.025], [12.96, 1.281, 3.025], [8.54, 13.663, 0.189], [4.212, 6.064, 11.499], [9.584, 4.823, 14.449], [2.331, 13.035, 0.227], [4.38, 11.461, 5.413], [8.524, 13.771, 4.018], [1.871, 4.621, 14.086], [13.043, 6.813, 14.447], [9.931, 4.201, 10.502], [8.402, 1.121, 10.217], [4.389, 1.824, 0.962], [5.341, 1.22, 12.41], [2.434, 6.518, 6.73], [5.039, 9.412, 4.568], [13.419, 11.83, 0.722], [7.092, 7.587, 13.042], [1.944, 14.042, 7.158], [11.954, 7.15, 10.466], [10.391, 8.753, 11.207], [11.099, 4.191, 6.028]], "Te": [[0.694, 12.139, 11.484], [5.715, 0.903, 5.117], [2.334, 2.677, 3.737], [0.016, 0.484, 1.247], [10.927, 12.833, 11.782], [8.383, 7.914, 5.529], [7.519, 5.002, 10.776], [8.291, 13.073, 10.85], [0.398, 9.559, 10.688], [2.044, 6.099, 4.221], [9.585, 7.868, 13.476]]}}, "run_times": ["melt and quench on a learned NEP in LAMMPS, and an anneal on PET-MAD-S 1.6, 6 runs (100 atoms): 930 to 1,439 s each on 4 vCPUs (AMD EPYC).", "r²SCAN+rVV10 relaxation in VASP, 6 runs (100 atoms): 724 to 2,383 s each on 16 vCPUs (AMD EPYC, Intel Xeon).", "r²SCAN response to a field in VASP, 4 runs (100 atoms): 1,144 to 5,577 s each on 16 vCPUs (AMD EPYC, Intel Xeon).", "r²SCAN+rVV10 force constants in VASP, 4 runs (100 atoms): 406 to 695 s each on 16 vCPUs (AMD EPYC, Intel Xeon).", "r²SCAN+rVV10 elastic constants in VASP, 6 runs (100 atoms): 953 to 1,680 s each on 16 vCPUs (AMD EPYC, Intel Xeon).", "HSE06 levels in VASP, 4 runs (100 atoms): 155 to 316 s each on 16 vCPUs (AMD EPYC, Intel Xeon).", "r²SCAN optical spectrum in VASP, 4 runs (100 atoms): 474 to 892 s each on 16 vCPUs (AMD EPYC, Intel Xeon)."]}